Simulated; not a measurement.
{"formula": "RbCu2VS4", "space_group": "Ama2", "property": "the band gap as a Kohn–Sham gap plus an explicit derivative discontinuity", "method": {"name": "the GLLB-SC potential, starting from the crystal as relaxed in r²SCAN", "program": "GPAW 26.7.0", "run_in": "GLLB-SC", "in_general": "Kuisma and colleagues' potential (2010) models exact exchange, and jumps when an electron is added. It runs self-consistently on the ground state's structure, in any antiferromagnetic order, without spin–orbit coupling. Against measured gaps (Tran and Blaha's list, 2017), at measured cells, ours err by 0.35 eV without bias for 29 common s–p semiconductors. They average 0.8 eV too high for 19 wide-gap insulators, and 0.9 too low for four copper(I) compounds. GPAW gives the levels and the discontinuity, and our own scripts find the band edges. Any check in JDFTx uses pseudopotentials from an atomic solver of our own, since it can't read GPAW's files."}, "values": {"band_gap_in_GLLB-SC_in_eV": 1.9, "excess_of_the_least_direct_gap_over_the_band_gap_in_GLLB-SC_in_eV": 0.13}, "structure": {"cell": {"a": 7.404, "b": 18.397, "c": 5.391}, "sites": [["Rb", "4b", 0.25, 0.1826, 0], ["Cu", "4a", 0, 0, 0.2629], ["Cu", "4b", 0.25, 0.396, 0.2464], ["V", "4b", 0.25, 0.3934, 0.7468], ["S", "4b", 0.25, 0.2991, 0.5096], ["S", "4b", 0.25, 0.4927, 0.5137], ["S", "8c", 0.0095, 0.3942, 0.9814]], "relaxed_in": "r²SCAN", "starting_structure": "a measured one from the Crystallography Open Database"}, "notes_on_the_results": {"notes": ["Band gap in GLLB-SC, by GPAW, on the structure that r²SCAN gave: 1.90 eV, indirect, from the zone-boundary point k = (0, 0.5, 0.5) to Γ. The least direct gap is 2.03 eV, at the zone-boundary point k = (0, 0.5, 0.5). Here k is in the reciprocal axes of the conventional cell.", "The Kohn–Sham levels lie 1.44 eV apart, and the derivative discontinuity raises the empty ones by 0.46 eV.", "Band gap in r²SCAN itself, by our DFT code in the ground state: 1.28 eV, indirect, from the zone-boundary point k = (0, 0.5, 0.5) to Γ."]}, "run_times": {"this_calculation": ["GPAW, GLLB-SC ground state and band-edge search (16 atoms, 36 k-points): 6.6 min on 16 vCPUs (AMD EPYC)."]}}